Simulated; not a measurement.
{"formula": "CeNi2As2", "space_group": "I4/mmm", "property": "orbital make-up of the electronic states", "method": {"name": "r²SCAN, with Löwdin's projections of the states", "program": "our DFT code", "known_error": "In our tests on 61 crystals, our DFT code and VASP agreed within 0.05 eV on a centre and 1 point on a share nine times in ten, but another choice of orbitals often changes a share by 10 to 60% of itself, and typically moves a centre by 0.1 eV, or by 0.3 for an early metal's d and 0.7 for a metal's p."}, "notes": ["Our DFT code projects the states on free atoms' orbitals, made orthogonal by Löwdin's method, and our own script averages over energy, so counts and shares are approximate.", "A shell's centre is the mean energy of the middle 80% of its filled states, over all its element's atoms, and its marks are the means around their 10% and 90% points. Its count includes its share of the bonds, so a formally empty shell has one too.", "Energies are from the Fermi level, and states are counted down to −12 eV, or −17 for Ce 5d, As 4s and As 4p. A shell may have gaps between its marks, so its centre is a mean and needn't be a level. Weight in a distant band can pull a mark far out, and the centre too.", "Densities of states are of both spins, and are converged to about 5%, except beside narrow peaks and in dips. Those at the Fermi level are averaged over about 0.1 eV, so beside a steep edge they take in its tail.", "The rest of the states lies in shells that aren't named, such as most elements' outer s, or in no orbital, as between the atoms. Most metals' empty p shells aren't projected on, so their neighbours' counts and shares take in part of that weight.", "The d shell of Ce is wide enough to take in part of the neighbours' states, so its weight in the filled states and at the Fermi level can be too high.", "These states are calculated without spin–orbit coupling, which would split Ce 4f.", "The remaining notes are on the crystal's structure and ground state.", "A real form can lie above another if it is made at high pressure or temperature. DFT can also misrank two forms, as r²SCAN puts rutile above anatase, and hcp Co above bcc.", "r²SCAN leaves the 4f electron of trivalent Ce at the Fermi level, which can make an insulator a metal. A partly filled 4f shell has several states in r²SCAN, and a calculation can end in one that is up to 0.1 eV per atom above the lowest.", "r²SCAN can give a metal moments that are too large, or that the real one lacks, and can choose the wrong order."], "caution": "The crystal's structure or ground state is in some doubt; see the notes after the results.", "structure": {"cell": {"a": 4.061, "c": 10.136}, "sites": [["Ce", "2a", 0, 0, 0], ["Ni", "4d", 0, 0.5, 0.25], ["As", "4e", 0, 0, 0.3662]], "relaxed_in": "r²SCAN", "starting_structure": "a calculated one from the Materials Project"}, "values": {"filled_shells": {"Ce 5d": {"electrons_per_atom": 2.4, "centre_eV": null, "lower_mark_eV": null, "upper_mark_eV": -0.5}, "Ce 4f": {"electrons_per_atom": 1.2, "centre_eV": -0.52, "lower_mark_eV": -2.4, "upper_mark_eV": -0.2}, "Ni 3d": {"electrons_per_atom": 8.9, "centre_eV": -2.09, "lower_mark_eV": -4.0, "upper_mark_eV": -0.7}, "As 4s": {"electrons_per_atom": 1.5, "centre_eV": -12.11, "lower_mark_eV": -13.1, "upper_mark_eV": -8.1}, "As 4p": {"electrons_per_atom": 3.6, "centre_eV": -4.47, "lower_mark_eV": -6.3, "upper_mark_eV": -1.7}}, "states_at_the_fermi_level_per_eV_per_atom": 0.39, "mean_states_per_eV_per_atom_in_ranges_from_the_fermi_level": {"−1.5 to 0 eV": 0.94, "−0.3 to 0 eV": 0.54, "0 to 0.3 eV": 0.43, "0 to 1.5 eV": 1.8}, "shares_at_the_fermi_level_percent": {"Ni 3d": 37, "Ce 4f": 24, "As 4p": 18, "Ce 5d": 16, "As 4s": 2, "the rest": 4}, "states_at_the_fermi_level_per_eV_per_atom_of_its_element": {"Ce 5d": 0.3, "Ce 4f": 0.46, "Ni 3d": 0.35, "As 4s": 0.022, "As 4p": 0.17}}, "ground_state": {"method": "r²SCAN", "program": "our DFT code", "energy_above_hull_meV_per_atom": 38, "magnetic_order": "antiferromagnetic"}, "notes_on_the_results": {"notes": ["Part of Ce 5d lies far down, among the s bands, which pull its lower mark down to −9.7 eV, and can pull its centre too, which comes out at −3.15 eV, so neither is given as a value.", "Within 1.5 eV of the Fermi level the density of states, per eV and atom and averaged over about 0.1 eV, is highest (4.49) at +1.35 eV. It stays above half of that from +1.12 to +1.48 eV. Within 1.5 eV of the Fermi level it is lowest (0.38) at +0.10 eV.", "The remaining notes are on the crystal's structure and ground state.", "The crystal lies 38 meV per atom above another structure of this formula, one from the Materials Project in space group P4/nmm."]}, "run_times": {"this_property": ["Our DFT code, r²SCAN single point with density of states (20 atoms, 147 k-points, 1,014-point k-mesh for the density of states, spin-polarised): 3.5 min on 16 vCPUs (AMD EPYC)."]}}